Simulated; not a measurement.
{"film": "amorphous Ga–Zn oxide (Ga:Zn = 1:5)", "defect": "one added H", "method": "Plane-wave PAW DFT in VASP 6.6.1, with the potentials In_d, Ga_d_GW, Zn, O and H, at 450 eV, in a periodic amorphous cell of about 72 metal atoms, made self-consistent at the one k-point (¼, ¼, ¼). Each run begins with a rough one in PBEsol, which in a charged cell gives a BRMIX warning, as it starts from neutral atoms. Every run is a single point at a structure that r²SCAN relaxed in our DFT code, in a cell that a learned potential had quenched. A defect's structure is a minimum from a search about one site. It needn't be the lowest there, nor its charge the stable one. The cell has one defect for about 100 O, and a uniform background cancels any charge. Its O are matched to the perfect film's by the least movement, which also names any vacant site, and a distance from the defect is from the nearest of that site and its H. r²SCAN and LAK are meta-GGAs, and HSE06 is a screened hybrid. A quadrupole coupling, as NMR sees it, is C_Q = eQV_zz/h, where V_zz is the largest principal value in size of the electric field gradient at the nucleus, with the atoms at rest and no spin. η is that tensor's asymmetry, from 0 to 1, and near 1 the sign of C_Q means little. Q is 2.85783 for ²H, −25.58 for ¹⁷O, 772 for ¹¹⁵In, 107 for ⁷¹Ga and 122 for ⁶⁷Zn, in mb (Pyykkö, Mol. Phys. 116, 1328, 2018), the last good to 8%. The cores are frozen, so their polarisation is left out. The atoms described are any H, any hydroxyl's O, the nearest metal to any H on metal and, where electrons are trapped, the nearby metal or pair of metals whose spheres gain most s electrons in r²SCAN. Beside an H, those must also match the metals that hold the electrons in our DFT code. If that leaves no O or no metal, the most changed one is added, which is that within 4 Å whose 1s level the defect moves most, up or down. In, Ga and Zn count as bonded to O within 2.65, 2.35 and 2.5 Å, and to H within 2.45, 2.2 and 2.25, and H to O within 1.3.", "film's_making": "The film is modelled by 7 cubic, periodic and stoichiometric cells of 150 atoms, with no surface and no hydrogen of their own. A learned potential cooled each from a melt, at 30 K/ps from 1,900 to 700 K, at no pressure. Most compositions were cooled more slowly, but those like this one then tend to crystallise. 1 more of this film's cells was dropped for beginning to crystallise. r²SCAN relaxed the cells to zero pressure, though a cube keeps a shear stress of about 1 GPa, and aged them: it put a vacancy (neutral, and +2) or a proton at each O, or a hydride beside each metal atom, relaxed, undid that and relaxed again, and kept any form that was over 0.04 eV lower with no O–O or metal–metal bond. A wider search can still find lower ones. A sputtered or ALD film isn't made so, and its structure may differ.", "known_errors": "Against PySCF's r²SCAN with all electrons in 11 small molecules, the gradients at In, Ga and Zn were on average 10 to 12% too small with the usual potentials, and 2 to 4% with semicore ones, which free the next s and p shells. With either they were about 4% too small at O, and 3% too large at H. In four cells of amorphous InGaZnO₄, semicore potentials raised In's by 10%, Ga's by 9% and Zn's by 4%. No value here is corrected for that. In five defects' cells with the usual potentials, a cutoff of 600 eV or four k-points moved an element's in r²SCAN by under 1% on average. No larger cell was tried, and no second code has repeated a film.", "lab_check": "Against seven measured couplings of Zn, Ga and O in crystalline oxides and hydroxides, r²SCAN's median miss was 20%, which misses our bar of 15%, LAK's 20% and HSE06's 18%. r²SCAN's were 20 to 26% too small at three Ga, 43% at the one Zn, and up to 17% too large at three O. With semicore potentials, which we tried afterwards, its median miss was 18%. We found none at In or H, or in a film.", "series": "Quadrupole couplings: added H atoms in amorphous Ga–Zn oxide (Ga:Zn = 1:5)", "cell": {"name": "cell 1, site 107", "atoms_with_no_defect": "Ga12 Zn60 O78", "side_Å": 12.43, "film's_density_g/cm³": 5.27}, "charge": "−1", "hydrogen_is": "a hydroxyl", "atoms_within_4_Å_of_the_defect_or_described_below,_by_their_numbers_in_this_cell,_xyz_in_Å": "H 150: 0.00 0.00 0.00; O 149: -0.37 0.82 0.41; O 111: 0.94 -1.40 -0.55; Zn 18: 1.52 0.00 -1.83; Zn 27: -0.53 0.45 2.28; Zn 28: -0.65 -2.47 -0.37; Zn 40: 1.09 2.39 0.32; Zn 26: -1.57 2.16 -0.54; O 120: -2.35 -1.46 -0.76; O 100: 0.00 -0.37 -3.00; Zn 62: -1.82 -0.61 -2.46; O 108: 2.76 1.64 0.80; O 103: -2.71 1.05 -1.72; O 107: -0.04 3.18 -1.17; O 77: -1.39 -1.22 2.85; O 117: 1.10 0.38 3.46; Zn 12: 2.32 -2.61 -1.28; Zn 46: 3.69 0.50 -0.43; O 109: -0.40 -3.54 1.24; Zn 64: -3.79 0.03 -0.43; O 142: 0.29 3.35 1.81; Zn 50: 2.47 2.16 -2.32", "about_this_form": ["Its H is bonded as at charge +1, and metals nearby trap the two further electrons. Except in Ga-rich films with no In, such forms nearly always lie over their site's form at +1 in HSE06, even with the Fermi level at the conduction edge.", "The film doesn't go back once this defect is undone, so its changes include a lasting rearrangement."], "nuclei": [{"nucleus": "²H of atom 150", "is": "a hydroxyl's H", "neighbours_(and_how_many_O_each_metal_has)": "nearest O at 0.993 and 1.78 Å; its O has Zn at 1.92 Å (4 O), Zn at 2.03 Å (4 O), Zn at 2.14 Å (4 O)", "C_Q_MHz": {"r²SCAN": 0.212, "LAK": 0.211, "HSE06": 0.212}, "η": {"r²SCAN": 0.07, "LAK": 0.07, "HSE06": 0.07}}, {"nucleus": "¹⁷O of atom 149", "is": "a hydroxyl's O", "neighbours_(and_how_many_O_each_metal_has)": "Zn at 1.92 Å (4 O), Zn at 2.03 Å (4 O), Zn at 2.14 Å (4 O); H at 0.993 Å", "from_the_defect_Å": 0.99, "in_the_perfect_film": "Zn at 1.88 Å (4 O), Zn at 1.97 Å (4 O), Zn at 2.01 Å (4 O), Zn at 2.06 Å (4 O)", "moved_from_there_Å": 0.12, "in_the_perfect_film_in_r²SCAN": {"C_Q_MHz": 2.31, "η": 0.92}, "C_Q_MHz": {"r²SCAN": -4.99, "LAK": -5.2, "HSE06": -5.07}, "η": {"r²SCAN": 0.75, "LAK": 0.68, "HSE06": 0.76}}, {"nucleus": "⁶⁷Zn of atom 50", "is": "a metal with a share of the trapped electrons", "neighbours": "O at 1.96 and 2.05 Å; nearest metal Zn at 2.41 Å", "from_the_defect_Å": 4.02, "in_the_perfect_film": "O at 1.96, 1.97, 2.01 and 2.17 Å; nearest metal Zn at 2.79 Å", "moved_from_there_Å": 0.47, "s_electrons_gained_in_r²SCAN": 0.17, "in_the_perfect_film_in_r²SCAN": {"C_Q_MHz": -14.7, "η": 0.98}, "C_Q_MHz": {"r²SCAN": 38.8, "LAK": 39.6, "HSE06": 39.9}, "η": {"r²SCAN": 0.87, "LAK": 0.89, "HSE06": 0.92}}, {"nucleus": "⁶⁷Zn of atom 18", "is": "a metal with a share of the trapped electrons", "neighbours": "O at 1.95, 1.98 and 2.37 Å; nearest metal Zn at 2.41 Å", "from_the_defect_Å": 2.38, "in_the_perfect_film": "O at 1.90, 1.96, 2.01 and 2.02 Å; nearest metal Zn at 2.83 Å", "moved_from_there_Å": 1.11, "s_electrons_gained_in_r²SCAN": 0.1, "in_the_perfect_film_in_r²SCAN": {"C_Q_MHz": 17.7, "η": 0.6}, "C_Q_MHz": {"r²SCAN": 34.1, "LAK": 35.0, "HSE06": 35.2}, "η": {"r²SCAN": 0.61, "LAK": 0.63, "HSE06": 0.66}}], "other_atoms_within_4_Å": {"columns": "the atom (and its neighbours), its distance from the defect in Å, C_Q in MHz in the perfect film in r²SCAN, the same here in r²SCAN, LAK and HSE06, and η here in r²SCAN", "rows": ["O 111 (Zn3) 1.78 -2.37 4.33 4.00 4.49 0.35", "Zn 27 (4 O) 2.39 -24.6 -14.6 -14.6 -15.0 0.66", "Zn 28 (4 O) 2.58 20.8 23.3 23.7 23.8 0.41", "Zn 40 (4 O) 2.64 -24.7 25.1 25.8 26.4 0.96", "Zn 26 (4 O) 2.72 11.1 17.4 17.9 17.7 0.30", "O 120 (GaZn3) 2.87 -2.02 -1.73 -1.61 -1.83 0.74", "O 100 (Zn4) 3.02 -2.06 -1.03 -1.00 -1.06 0.98", "Zn 62 (4 O) 3.12 21.4 23.8 24.1 24.2 0.78", "O 108 (Zn3, was Zn4) 3.31 1.67 4.34 3.95 4.50 0.45", "O 103 (Zn4) 3.38 -1.30 -0.87 -0.86 -0.89 0.50", "O 107 (Zn4) 3.39 3.87 4.39 4.12 4.59 0.16", "O 77 (GaZn2) 3.40 -4.61 -4.72 -4.40 -4.93 0.87", "O 117 (Zn4) 3.65 2.85 -2.55 2.44 -2.64 0.97", "Zn 12 (4 O) 3.72 12.8 -12.9 -13.0 -13.3 0.61", "Zn 46 (4 O) 3.74 -21.4 -22.5 -22.7 -23.6 0.91", "O 109 (GaZn2) 3.77 4.33 4.66 4.30 4.86 0.54", "Zn 64 (4 O) 3.81 37.9 38.5 39.1 39.0 0.17", "O 142 (Zn3) 3.82 4.53 4.05 3.76 4.22 0.70"]}, "run_times": ["r²SCAN ground state, with core levels and field gradients, in VASP, 2 runs (150 to 151 atoms): 291 to 527 s each on 16 vCPUs (AMD EPYC, Intel Xeon).", "LAK ground state, with core levels and field gradients, in VASP (151 atoms): 603 s on 16 vCPUs (AMD EPYC).", "HSE06 ground state, with core levels and field gradients, in VASP (151 atoms): 2,266 s on 16 vCPUs (Intel Xeon)."]}